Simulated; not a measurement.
{"formula": "AgCrP2S6", "space_group": "P2/c", "property": "magnetocrystalline anisotropy and orbital moments", "method": {"name": "r²SCAN with spin–orbit coupling, in the projected form, by second variation", "program": "dft", "known_error": "On insulators with first-row d³ or high-spin d⁵ ions in our tests, it missed the measured anisotropy by up to 0.35 meV per magnetic atom. On eight of those in the DFT code, second variation missed by up to 0.13 meV, which was half of that crystal's measured value, and gave the wrong sign for one with a tiny anisotropy. r²SCAN has no unique form for spins that can tilt. On 60 random magnets with small cells, in the DFT code but with older PAW data and coarser k-meshes, the spin–orbit part in its multicollinear form, which we trust less, differed from the projected form's by a median of 21%, and had the other sign for 6. In the projected form, second variation came within 10% of self-consistent runs for 56 of the 58 of those that had both."}, "notes": ["The anisotropy is for 0 K, and includes the dipolar energy. We haven't tested the orbital moments against measurements.", "The remaining notes are on the crystal's structure and ground state.", "Without a U, the gap in r²SCAN+rVV10 of a compound with moments on an open d shell can be several times too narrow.", "r²SCAN+rVV10 can choose the wrong magnetic order, or give one to a crystal that really has none."], "caution": "Some of these results are doubtful; see the notes after them.", "values": {"anisotropy_constant_MJ_per_m3": 0.0031, "anisotropy_energy_meV_per_magnetic_atom": 0.0039, "easy_axis": "b", "hard_axis": "[0.08 0 1]", "direction_is_clear_of_the_known_error": false, "orbital_moments_μB": {"spins along b": {"Cr": -0.014}, "spins along [1 0 0.22]": {"Cr": -0.015}}}, "structure": {"cell": {"a": 6.763, "b": 10.6, "c": 5.877, "beta": 105.82}, "sites": [["Ag", "2e", 0, 0.0626, 0.25], ["Cr", "2e", 0, 0.4217, 0.25], ["P", "4g", 0.1695, 0.2536, 0.797], ["S", "4g", 0.2282, 0.4232, 0.9913], ["S", "4g", 0.2375, 0.2696, 0.4825], ["S", "4g", 0.2847, 0.1033, 0.9818]], "relaxed_in": "r²SCAN+rVV10", "starting_structure": "a measured one from the Crystallography Open Database"}, "ground_state": {"method": "r²SCAN+rVV10", "program": "dft", "energy_above_hull_meV_per_atom": 0, "magnetic_order": "antiferromagnetic"}, "notes_on_the_results": {"notes": ["In the calculated order, spins are opposed in all of the Cr–Cr pairs at 3.37 Å. The real crystal's pattern can be another.", "Spin–orbit coupling is added to the collinear state by second variation. In r²SCAN the spin moments within atomic spheres are Cr ±2.70 μB. Without spin–orbit coupling, and on a rough k-mesh, the gap is about 1.6 eV.", "The easiest direction comes out as b. Spins along [1 0 0.22] cost 0.0039 meV per magnetic atom more, and along [0.08 0 1], the hardest, 0.0431. The barrier between the first two is K = 0.0031 MJ/m³, to within about 0.0001 from the k-points and their smearing. K is less than semilocal functionals usually miss by in an insulator, so which direction is easier isn't settled.", "In meV per magnetic atom, the energy along [1 0 0.22] less that along b is made of +0.0140 from spin–orbit coupling in second variation and −0.0101 from the dipolar fields between the atoms (without a sample's shape). Half the change in each element's spin–orbit energy is Ag +0.0044, Cr +0.0208, P +0.0007, S −0.0120. That splits what two elements cause together equally between them, and would add up to the first part if second order were exact.", "Orbital moments are means over a site's atoms, projected on orthogonalised (Löwdin) atomic orbitals, in second variation, and positive where parallel to the atom's spin.", "The dipolar part is summed over the spin density of the run without spin–orbit coupling. It leaves out each atom's field on itself, taking an atom to be all the points that lie nearest to it. With touching spheres as the atoms, it would be −0.0082 meV per magnetic atom, in place of −0.0101.", "In its projected form, r²SCAN sees the spin density only along the direction that is being tested, so a tilt of the spins away from that direction has no exchange field.", "The finest k-mesh has 96 points, with a smearing of 0.05 eV. The directions are compared by their free energies at that smearing. The PAW data and the cutoff, of 528 eV, are the defaults of the DFT code."]}, "run_times": {"this_property": ["r²SCAN single point (40 atoms, 12 k-points, spin-polarised): 12 s on 8 vCPUs (Intel Xeon).", "NumPy and SciPy, dipolar sum over the spin density: 18 s on 8 vCPUs (Intel Xeon).", "r²SCAN single point with force-theorem magnetic anisotropy, continued from the converged state, 2 runs (40 atoms, 12 k-points, spin-polarised): 50 s and 2.3 min (96-point k-mesh for the non-self-consistent bands) on 8 vCPUs (Intel Xeon).", "Together these used 29 vCPU-minutes."]}}